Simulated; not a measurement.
{"formula": "Ni6Sn2Si", "space_group": "P-62m", "property": "Bader charges", "method": {"name": "r²SCAN, with Bader's analysis of the density", "program": "our DFT code", "known_error": "In our tests on over 100 crystals, our DFT code's and VASP's mean charges of an element differed by 0.01 e in the median, and by about 0.3 e at most, in perchlorates, where our DFT code's match a calculation with all the electrons."}, "notes": ["Sites are numbered by element in the order of the structure's list, and are given only where an element's atoms differ by 0.05 e or more.", "A Bader charge is not an oxidation state: in a salt it's usually smaller, and in an alloy it also counts how the atoms share the space.", "Our own script averages the atoms' charges, and gives any maximum of the density on a bond between two like atoms of a non-metal or metalloid to those atoms.", "Electrons between the atoms, as in an electride, count as an atom's unless the density has a maximum there.", "The values leave out spin–orbit coupling."], "values": {"mean_charges_e": {"Ni": -0.21, "Sn": 0.3, "Si": 0.64}, "charges_of_unlike_sites_e": {"Ni1": -0.28, "Ni2": -0.14}, "mean_basin_volumes_Å3": {"Ni": 12.4, "Sn": 17.3, "Si": 9.6}}, "structure": {"cell": {"a": 6.484, "c": 3.251}, "sites": [["Ni", "3f", 0.2393, 0, 0], ["Ni", "3g", 0.6389, 0, 0.5], ["Sn", "2c", "1/3", "2/3", 0], ["Si", "1b", 0, 0, 0.5]], "relaxed_in": "r²SCAN", "starting_structure": "a calculated one from the Open Quantum Materials Database"}, "ground_state": {"method": "r²SCAN", "program": "our DFT code", "energy_above_hull_meV_per_atom": 86, "magnetic_order": "none"}, "run_times": {"this_property": ["Our DFT code, r²SCAN single point with Bader charges (9 atoms, 960 k-points): 2.1 min on 4 vCPUs (Intel Xeon)."]}}